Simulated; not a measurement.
{"title": "On CuCl₂(001), one Cu atom takes 2 OH in exchange for the surface's halide", "sort": "ligand exchange", "process": "A model of a step in thermal atomic layer etching. Materials and reagents are varied systematically, so this pair needn't be a known or workable etch.", "surface": "CuCl₂(001). The reacting atom is one of the top Cu atoms, chosen for its low coordination. It starts with 4 Cl as neighbours, of which no Cl is terminal.", "notation": "Each energy is that of its equation's right side less the left, so it's negative where energy is released. What isn't in square brackets is a gas.", "series": [{"series": "On chlorides, heavier halides and chlorinated surfaces, a metal atom takes 2 OH in exchange for the surface's halide", "what_changes": "the surface", "here": "CuCl₂(001)"}, {"series": "On CuCl₂(001), one Cu atom takes 2 of an anionic ligand in exchange for the surface's halide", "what_changes": "the ligand", "here": "OH"}, {"series": "On CuCl₂(001), one Cu atom takes one OH after another", "what_changes": "their number", "here": 2}, {"series": "On chlorides, heavier halides and chlorinated surfaces, a metal atom takes as many OH as its valence", "what_changes": "the surface", "here": "CuCl₂(001)"}], "method": {"slab": "The slab was cut from the crystal, at r²SCAN+rVV10's lattice, as a stoichiometric and nonpolar one whose ending the learned potential PET-MAD chose. Both its sides were relaxed in r²SCAN+rVV10 before its lowest atoms were held. Its ions start in high spin, all parallel. The searches for lower electronic states keep that order, and no Hubbard U is used. For this record DFT relaxed all but the 30 held atoms of the slab's 90 (Cu₃₀Cl₆₀), in a periodic cell of 13.04 by 13.04 Å at 101° (1.67 nm²) that is 27.5 Å high.", "dft": "Plane-wave PAW DFT in our DFT code, with a cutoff of 570 eV (around which the plane waves fade out), the Γ point alone, Gaussian smearing of 0.02 eV and a dipole correction. Each gas is one molecule in a box, at the same cutoff. Structures were converged on r²SCAN+rVV10's own forces, to 0.03 eV/Å unless a doubt says otherwise, by our optimiser, in which a learned potential only chooses the next point. Each energy is then a single point with a search for lower electronic states, magnetic ones included. The values in HSE06-D3(BJ), rev-vdW-DF2 and RPBE are such single points on r²SCAN+rVV10's structures, and not those methods' own minima or saddles. RPBE has no dispersion term, so can put a state that dispersion binds, as it does a large adsorbed molecule, far too high.", "search": "Each changed surface was searched with the potential PET-MAD-S 1.6, learned from r²SCAN without spin, with D3(BJ) added, in 144 to 480 relaxations from random starts, short hot dynamics, ligands placed anew and hops of anions. The lowest forms were then annealed and ranked again by a second learned potential, for further starts. Only forms in which every ligand is whole and bonded to the reacting atom, and no other metal atom has moved by over 1.6 Å, were counted. Those counts include a deeper search, from new starts and with more moves of anions, for the surface with 2 OH on its Cu atom and 2 Cl fewer and the surface without its Cu atom and 2 Cl. The vacancy was also searched without the limit on moves, which gained 0.1 eV at most. Molecules' shapes and spins were searched with the learned potential OrbMol-v2. DFT relaxed the lowest one or few of each, and its own lowest is given. A lower form may exist.", "crystal": "The bulk crystal is CuCl₂ in the space group C2/m, relaxed in r²SCAN+rVV10, with a 7×7×4 mesh of k-points. It starts as a ferromagnet, and its largest moment in μB ends at 0.7 in HSE06-D3(BJ), 0.5 in RPBE, 0.5 in rev-vdW-DF2 and 0.6 in r²SCAN+rVV10."}, "known_errors": ["This sort missed our check against the temperatures at which chlorosilanes and TiCl₄ begin to etch fluoride powders, which tests only an order. Over 17 cases, the energy of an atom's whole removal from one flat face in r²SCAN+rVV10 put 28 of 38 like pairs (74%) in the measured order, where the mark was 75% and chance gives 50%. Those cases rest on seven slabs, and no other ligand or sort of surface was tested.", "A search with twice the effort and another seed led DFT to a form of one of the changed surfaces over 0.1 eV lower in 11 of 46 repeated cases (by up to 1.33 eV). Those repeats were made without any deeper search. On halides, slabs with 1.5 to 2.1 times the atoms changed 12 cases' energies by 0.076 eV on average (2.1% of their mean size), and by at most 0.22. VASP, on the same structures and where it found the same total moments, changed 26 cases' energies by 0.035 eV on average (1.3% of their mean size), and by at most 0.18. A finer k-mesh changed 24 cases' energies by 0.007 eV on average (0.2% of their mean size), and by at most 0.08.", "With two or more ligands on the atom, one search alone can miss a far lower form. ", "Molecules and crystals passed our check of the changes between like cases, against measured or tabulated enthalpies, which include the vibrations that these energies lack. r²SCAN+rVV10's mean errors, with their shares of the enthalpies' mean size, were 0.17 eV (5%) for 19 sublimations of halides, 0.10 eV (9%) for 13 gaseous dimers and adducts, 0.31 eV (33%) for 9 gas reactions that each exchange two to four F for Cl (half of it from InF₃ alone) and 0.33 eV (35%) for 4 reactions that form gaseous acetylacetonates. In the first two groups its values mostly lie above the enthalpies. On r²SCAN+rVV10's structures the four shares were 4, 8, 50 and 52% in HSE06-D3(BJ); 11, 10, 39 and 46% in rev-vdW-DF2; 43, 42, 41 and 53% in RPBE; 4, 5, 35 and 24% in ωB97M-V.", "Energies are electronic ones, extrapolated to no smearing, with no zero-point, thermal or entropy terms and no spin–orbit coupling. They hold for this slab and coverage, and the slab's size wasn't varied for this case.", "These are differences between minima. No barrier was calculated, nor any decomposition of the ligands, and each gas is the one written molecule, though some would condense or form larger ones."], "doubts": ["Some of these results are doubtful; see the notes after them."], "values": [{"quantity": "energy to take up the last ligand from its acid", "definition": "[the surface with 1 OH on its Cu atom and 1 Cl fewer] + H₂O → [the surface with 2 OH on its Cu atom and 2 Cl fewer] + HCl", "eV": {"r²SCAN+rVV10": 0.47, "HSE06-D3(BJ)": 0.56, "rev-vdW-DF2": 0.51, "RPBE": 0.39}, "agreement": "The 3 methods with dispersion agree on the sign, and span 0.09 eV, or 19% of r²SCAN+rVV10's value. RPBE, without dispersion, has the same sign as r²SCAN+rVV10."}, {"quantity": "energy for the atom to leave with its ligands", "definition": "[the surface with 2 OH on its Cu atom and 2 Cl fewer] → [the surface without its Cu atom and 2 Cl] + Cu(OH)₂", "eV": {"r²SCAN+rVV10": 4.18, "HSE06-D3(BJ)": 4.28, "rev-vdW-DF2": 3.24, "RPBE": 2.03}, "agreement": "The 3 methods with dispersion agree on the sign, and span 1.04 eV, or 25% of r²SCAN+rVV10's value. RPBE, without dispersion, has the same sign as r²SCAN+rVV10."}, {"quantity": "energy for the atom to leave as its plain halide", "definition": "[the starting surface] → [the surface without its Cu atom and 2 Cl] + CuCl₂", "eV": {"r²SCAN+rVV10": 3.57, "HSE06-D3(BJ)": 3.71, "rev-vdW-DF2": 2.79, "RPBE": 1.26}, "agreement": "The 3 methods with dispersion agree on the sign, and span 0.92 eV, or 26% of r²SCAN+rVV10's value. RPBE, without dispersion, has the same sign as r²SCAN+rVV10."}, {"quantity": "energy of the whole removal from this site", "definition": "[the starting surface] + 2 H₂O → [the surface without its Cu atom and 2 Cl] + Cu(OH)₂ + 2 HCl", "eV": {"r²SCAN+rVV10": 5.12, "HSE06-D3(BJ)": 5.41, "rev-vdW-DF2": 4.24, "RPBE": 2.75}, "agreement": "The 3 methods with dispersion agree on the sign, and span 1.17 eV, or 23% of r²SCAN+rVV10's value. RPBE, without dispersion, has the same sign as r²SCAN+rVV10."}, {"quantity": "energy of the whole removal from the bulk crystal", "definition": "[one Cu atom's share of the bulk crystal] + 2 H₂O → Cu(OH)₂ + 2 HCl", "eV": {"r²SCAN+rVV10": 3.57, "HSE06-D3(BJ)": 3.81, "rev-vdW-DF2": 3.01, "RPBE": 2.02}, "agreement": "The 3 methods with dispersion agree on the sign, and span 0.80 eV, or 22% of r²SCAN+rVV10's value. RPBE, without dispersion, has the same sign as r²SCAN+rVV10."}], "notes": ["In 4 of the slabs the program warned of a lower magnetic state than the order that is kept.", "With 2 OH, 1 OH lies under the surface, and no way there was calculated. So that state's energy isn't that of binding on top.", "In RPBE and rev-vdW-DF2 a slab has next to no gap where r²SCAN+rVV10 gives it one, so those values are less sure.", "HSE06-D3(BJ)'s values are less sure, since the program warned of the surface without its Cu atom and 2 Cl (lower energy magnetic state).", "rev-vdW-DF2's values are less sure, since the program warned of the starting surface, the surface with 1 OH on its Cu atom and 1 Cl fewer, the surface with 2 OH on its Cu atom and 2 Cl fewer, the surface without its Cu atom and 2 Cl and CuCl₂ (lower energy magnetic state, fractionally occupied shell).", "RPBE's values are less sure, since the program warned of the starting surface, the surface with 1 OH on its Cu atom and 1 Cl fewer, the surface with 2 OH on its Cu atom and 2 Cl fewer, the surface without its Cu atom and 2 Cl and CuCl₂ (lower energy magnetic state, changed orbitals)."], "states": {"about": "All of these are r²SCAN+rVV10's, unless a key names another method. An atom's number is its place in the cell, and a bonded neighbour is any atom within about 1.3 times the sum of the covalent radii. Atoms' moments are Hirshfeld's. A slab's gap and edges are those of the whole thin slab at its k-points, surface states and underside included, so they aren't the material's own. Where a molecule has no bound empty level, its LUMO is a state of its box. The dipole is the whole cell's, and is positive where its positive end is on top. Numbers differ from state to state. Positions are those of the reacting atom, its ligands and their bonded neighbours, or of the atoms around a vacancy, with the vacuum along +z.", "each": [{"state": "the starting surface", "formula": "Cu₃₀Cl₆₀", "bonded_neighbours_Å": {"Cu22": "Cl46 2.28, Cl54 2.28, Cl73 2.28, Cl81 2.28"}, "bonds_that_tie_it_to_the_surface_Å": {"Cu22": [2.28, 2.28, 2.28, 2.28]}, "bader_charges_e": {"Cu22": 1.01}, "moments_muB": {"cell": 30.0, "Cu22": 0.58, "sizes on the other Cu": "0.58 to 0.58"}, "gap_eV": {"r²SCAN+rVV10": 0.87, "HSE06-D3(BJ)": 2.53}, "band_edges_from_the_vacuum_eV": {"r²SCAN+rVV10": {"highest_filled": -7.12, "lowest_empty": -6.25}, "HSE06-D3(BJ)": {"highest_filled": -7.99, "lowest_empty": -5.46}}, "dipole_e_Å": 0.0, "positions_Å": "Cu22 5.84 7.99 13.11; Cl46 7.50 8.77 11.75; Cl54 5.40 6.21 11.75; Cl73 6.27 9.77 14.47; Cl81 4.18 7.21 14.47"}, {"state": "the surface with 1 OH on its Cu atom and 1 Cl fewer", "formula": "Cu₃₀HOCl₅₉", "other_starts_relaxed_by_dft_lie_higher_by_eV": [0.0, 1.38], "bonded_neighbours_Å": {"Cu22": "O90 1.96, Cl72 2.28, Cl53 2.28, Cl80 2.30"}, "bonds_that_tie_it_to_the_surface_Å": {"Cu22": [2.28, 2.28, 2.3]}, "ligands'_bonds_to_metal_atoms_Å": ["OH: O90–Cu18 1.96, O90–Cu22 1.96"], "rise_from_its_starting_place_Å": -0.12, "bader_charges_e": {"Cu22": 1.07, "O90": -1.15, "sum over the ligands": -0.56}, "moments_muB": {"cell": 30.0, "Cu22": 0.61, "O90": 0.17, "sizes on the other Cu": "0.58 to 0.61"}, "gap_eV": {"r²SCAN+rVV10": 0.86, "HSE06-D3(BJ)": 2.53}, "dipole_e_Å": 0.14}, {"state": "the surface with 2 OH on its Cu atom and 2 Cl fewer", "formula": "Cu₃₀H₂O₂Cl₅₈", "other_starts_relaxed_by_dft_lie_higher_by_eV": [0.02, 0.15, 1.34], "bonded_neighbours_Å": {"Cu22": "O91 1.96, O89 1.96, Cl53 2.30, Cl79 2.31"}, "bonds_that_tie_it_to_the_surface_Å": {"Cu22": [2.3, 2.31]}, "ligands'_bonds_to_metal_atoms_Å": ["OH: O89–Cu18 1.96, O89–Cu22 1.96", "OH: O91–Cu18 1.96, O91–Cu22 1.96"], "rise_from_its_starting_place_Å": -0.06, "bader_charges_e": {"Cu22": 1.12, "O89": -1.16, "O91": -1.15, "sum over the ligands": -1.13}, "moments_muB": {"cell": 30.0, "Cu22": 0.64, "O89": 0.17, "O91": 0.17, "sizes on the other Cu": "0.58 to 0.64"}, "gap_eV": {"r²SCAN+rVV10": 0.76, "HSE06-D3(BJ)": 2.42}, "band_edges_from_the_vacuum_eV": {"r²SCAN+rVV10": {"highest_filled": -7.0, "lowest_empty": -6.24}, "HSE06-D3(BJ)": {"highest_filled": -7.87, "lowest_empty": -5.45}}, "dipole_e_Å": 0.0, "positions_Å": "Cu18 7.82 10.44 13.04; Cu22 5.93 8.12 13.04; Cl53 5.47 6.29 11.73; Cl79 4.25 7.32 14.41; O89 7.59 8.69 12.17; H90 7.57 8.71 11.20; O91 6.17 9.86 13.92; H92 6.21 9.83 14.88"}, {"state": "H₂O", "formula": "H₂O", "bonded_neighbours_Å": {"H1": "O2 0.96"}, "bader_charges_e": {"H1": 0.57, "O2": -1.14}}, {"state": "HCl", "formula": "HCl", "bonded_neighbours_Å": {"H1": "Cl2 1.28"}, "bader_charges_e": {"H1": 0.29, "Cl2": -0.29}}, {"state": "the surface without its Cu atom and 2 Cl", "formula": "Cu₂₉Cl₅₈", "other_starts_relaxed_by_dft_lie_higher_by_eV": [0.18, 0.59], "bonded_neighbours_Å": {"Cl53": "Cu24 2.13, Cu10 2.65", "Cl45": "Cu18 2.13, Cu6 2.65", "Cu24": "Cl53 2.13, Cl84 2.23, Cl61 2.26, Cl81 2.55", "Cu18": "Cl45 2.13, Cl69 2.23, Cl39 2.26, Cl70 2.55", "Cu10": "Cl54 2.27, Cl51 2.28, Cl62 2.29, Cl59 2.32, Cl53 2.65", "Cu6": "Cl54 2.27, Cl51 2.28, Cl46 2.29, Cl43 2.32, Cl45 2.65"}, "moments_muB": {"cell": 29.0, "sizes on the other Cu": "0.57 to 0.59"}, "gap_eV": {"r²SCAN+rVV10": 0.5, "HSE06-D3(BJ)": 2.05}, "dipole_e_Å": 0.07, "positions_Å": "Cu6 9.26 7.32 13.03; Cu10 7.19 4.78 13.03; Cu18 7.91 10.75 12.78; Cu24 3.55 5.42 12.78; Cl45 7.45 8.87 11.88; Cl53 5.30 6.25 11.88"}, {"state": "Cu(OH)₂", "formula": "CuH₂O₂", "bonded_neighbours_Å": {"Cu1": "O2 1.73, O4 1.73"}, "bader_charges_e": {"Cu1": 0.95, "O2": -1.04, "O4": -1.04}, "moments_muB": {"molecule": 1.0, "Cu1": 0.49, "O2": 0.25, "O4": 0.25}, "homo_lumo_gap_eV": {"r²SCAN+rVV10": 1.52, "HSE06-D3(BJ)": 3.57}, "positions_Å": "Cu1 7.93 7.60 8.80; O2 7.83 6.79 7.28; H3 7.93 7.36 6.51; O4 7.99 8.24 10.40; H5 8.18 9.18 10.45"}, {"state": "CuCl₂", "formula": "CuCl₂", "bonded_neighbours_Å": {"Cu1": "Cl2 2.03, Cl3 2.03"}, "bader_charges_e": {"Cu1": 0.87, "Cl3": -0.43}, "moments_muB": {"molecule": 1.0, "Cu1": 0.49, "Cl2": 0.26, "Cl3": 0.26}}]}, "notes_on_the_results": {"doubts": ["The relaxation of Cu(OH)₂ ran out of steps, with a largest force of 0.05 eV/Å."]}, "run_times": ["r²SCAN+rVV10 relaxation in our DFT code, with the learned potential PET-MAD choosing the steps, 15 runs (87 to 92 atoms): 189 to 761 s each on 16 vCPUs (AMD EPYC, Intel Xeon).", "r²SCAN+rVV10 single point in our DFT code, with a search for lower electronic states, 15 runs (87 to 92 atoms): 120 to 653 s each on 16 vCPUs (AMD EPYC, AMD EPYC 9755, Intel Xeon 6975P-C, Intel Xeon Platinum 8124M).", "search for low forms with the learned potential PET-MAD and D3(BJ), 7 runs (87 to 92 atoms): 768 to 1,837 s each on 16 vCPUs (AMD EPYC).", "search for low forms with the learned potential PET-MAD and D3(BJ) (90 atoms): 885 s on 32 vCPUs (Intel Xeon).", "rev-vdW-DF2 single point in our DFT code, with a search for lower electronic states, 5 runs (87 to 92 atoms): 92 to 651 s each on 16 vCPUs (AMD EPYC, Intel Xeon, Intel Xeon Platinum 8124M).", "RPBE single point in our DFT code, with a search for lower electronic states, 5 runs (87 to 92 atoms): 75 to 213 s each on 16 vCPUs (AMD EPYC, Intel Xeon, Intel Xeon 6975P-C).", "HSE06-D3(BJ) single point in our DFT code, with a search for lower electronic states, 3 runs (87 to 90 atoms): 19 to 24 s each on one H200.", "anneals by molecular dynamics, and relaxations with a learned potential, and not DFT, 4 runs (87 to 92 atoms): 33 to 106 s each on one shared H100.", "HSE06-D3(BJ) single point in our DFT code, with a search for lower electronic states (91 atoms): 757 s on 16 vCPUs (AMD EPYC 9755).", "HSE06-D3(BJ) single point in our DFT code, with a search for lower electronic states (92 atoms): 22 s on one H100.", "search for a molecule's low forms with the learned potential OrbMol-v2, 4 runs (2 to 5 atoms): 8 to 20 s each on 8 vCPUs (AMD EPYC, Intel Xeon).", "r²SCAN+rVV10 relaxation of a molecule in our DFT code, with the learned potential OrbMol-v2 choosing the steps, 4 runs (2 to 5 atoms): 13 to 311 s each on 16 vCPUs (AMD EPYC, Intel Xeon).", "r²SCAN+rVV10 single point of a molecule in our DFT code, with a search for lower electronic states, 4 runs (2 to 5 atoms): 32 to 118 s each on 8 vCPUs (AMD EPYC, AMD EPYC 9755).", "rev-vdW-DF2 single point of a molecule in our DFT code, with a search for lower electronic states, 4 runs (2 to 5 atoms): 18 to 66 s each on 8 vCPUs (AMD EPYC, AMD EPYC 9755).", "RPBE single point of a molecule in our DFT code, with a search for lower electronic states, 4 runs (2 to 5 atoms): 9 to 74 s each on 8 vCPUs (AMD EPYC, AMD EPYC 9755).", "HSE06-D3(BJ) single point of a molecule in our DFT code, with a search for lower electronic states, 2 runs (2 to 3 atoms): 17 to 20 s each on 8 vCPUs (AMD EPYC).", "ωB97M-V single point of a molecule in our DFT code, with a search for lower electronic states, 2 runs (2 to 3 atoms): 60 to 66 s each on 8 vCPUs (AMD EPYC).", "HSE06-D3(BJ) single point of a molecule in our DFT code, with a search for lower electronic states (5 atoms): 25 s on 16 vCPUs (AMD EPYC).", "ωB97M-V single point of a molecule in our DFT code, with a search for lower electronic states (5 atoms): 247 s on 16 vCPUs (AMD EPYC 9755).", "HSE06-D3(BJ) single point of a molecule in our DFT code, with a search for lower electronic states (3 atoms): 17 s on one H200.", "ωB97M-V single point of a molecule in our DFT code, with a search for lower electronic states (3 atoms): 19 s on one H200.", "r²SCAN+rVV10 single point of the bulk crystal in our DFT code, with a search for lower electronic states (3 atoms): 8 s on 16 vCPUs (AMD EPYC).", "rev-vdW-DF2 single point of the bulk crystal in our DFT code, with a search for lower electronic states (3 atoms): 7 s on 16 vCPUs (AMD EPYC).", "RPBE single point of the bulk crystal in our DFT code, with a search for lower electronic states (3 atoms): 7 s on 16 vCPUs (AMD EPYC).", "HSE06-D3(BJ) single point of the bulk crystal in our DFT code, with a search for lower electronic states (3 atoms): 12 s on one H100."]}